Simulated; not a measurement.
{"what": "The passage of one Cl atom through graphene with a divacancy whose 4 rim atoms are replaced by O.", "series": ["Non-metal atoms through graphene with a divacancy whose 4 rim atoms are replaced by O (the atom changes)", "Cl atoms through openings in graphene (the opening changes)"], "method": "Plane-wave PAW DFT in VASP 6.6.1, with Gaussian smearing of 0.05 eV, and a correction of the energy for the cell's dipole. Structures, and every value that names no other method, are from r²SCAN+rVV10 on a shifted 2×2 k-mesh, at its own lattice constant. Structures, paths and vibrations are on quicker settings (450 eV, coarser grids and softer datasets), and the values under energies are single points at 500 eV. At each minimum and top the next lower total moment was tried too. So was the next higher, if the free guest and the empty sheet have that much, if moments were opposed, or if the gap for turning a spin was under 1.2 eV. Where a low-lying state had two or more unpaired electrons on separate atoms, one start with those opposed was tried as well. The values of HSE06+D3(BJ), rev-vdW-DF2, RPBE+D3(0) are single points at those structures, from r²SCAN+rVV10's lowest spin state and any of another total within 0.4 eV, and not their own minima or saddles. D3 is added by the library dftd3, with no three-body term. Each value under energies includes the change that r²SCAN+rVV10 gave on a shifted 4×4 k-mesh. The periodic cell is neutral, with one guest, and the sheet free-standing, with no substrate or field. Spin is collinear, with no spin–orbit coupling. Energies are static, with no zero-point or thermal terms, except where they say so.", "search": "The learned potential PET-MAD-S 1.6 proposed the structures: it dropped the atom on up to ten spots of each face (or of one, where they're alike) and put it at 16 random places in the sheet, all within 2.5 Å of the defect's middle, and relaxed 5 ways through, of which 1 had its minima relaxed in DFT. The minima and tops given here were then relaxed in r²SCAN+rVV10, with every atom free and the cell fixed, by our own optimiser. A hop's images were roughly relaxed across it, each with a spring to its proposed place, and its saddle was then converged with no spring. A saddle's order was tested only in the guest's own vibrations. The atom was also dropped into the widest channel in r²SCAN+rVV10 itself, and straight over the potential's best landing if that lay within the sheet and no other drop had reached it. The path is the lowest over all those hops, which may be joined through copies by symmetry. Hops that looked far lower than the highest weren't climbed. No path was tried on which the atom stays behind in place of one of the sheet's, or carries one away, so a lower route may exist.", "lab_check": "This kind missed its only measured barrier: r²SCAN+rVV10 gives 4.2 eV for H through flat graphene, four times the 1.0 eV that one lab infers for it (Sun et al., arXiv:1912.09220), perhaps of another process. H's binding to graphene is within 3% of a value inferred from its lifetime on graphite, and Si's bond in graphene's vacancy within 4% of its imaged length. Six of seven observed sites or moments are right. The exception is H on h-BN, which is seen on B in a thin film, and here rests unbonded. Nothing is checked for the chalcogenides, or for a barrier at a defect.", "known_errors": "The search can miss a lower path or minimum. Two random cases that were searched again, harder and from another seed, gave the same within 1 meV, which is too few to say how often. The cell's size is still untested for atoms. The other functionals are at the main one's lattice constant, so part of their spread is strain. In graphene and h-BN, RPBE gains about 0.8 eV for each Å by which the sheet's bonds lengthen in all, which can be most of a low barrier, and rev-vdW-DF2 a third of that. ", "definitions": "A minimum counts if the guest has pulled none of the sheet's atoms from its place and lies within 3.3 Å of the defect's axis, or else only where no other was found. A landing is the lowest such one that an atom dropped from that side relaxed into, which can lie within the sheet, or any lower one on the paths at over 0.5 Å from the middle on that side, if the way from there has the same top. A barrier is the path's top over that landing, so it leaves out the energy to get away again afterwards. The binding energy is the free atom's and the empty sheet's, less that of the deepest minimum that counts, which needn't lie on the path. A height is over the sheet's middle plane, as that lies about the atom. ", "empty_sheet": {"cell": "C66O4", "lattice_constant_A": 2.456, "faces_are_alike": true, "widest_straight_channel_radius_to_the_nuclei_A": 1.9, "buckling_A": 0.0, "cell_moment_muB": 0, "about": "It was relaxed from the lowest form that an earlier search, in our DFT code, had found from starts near the plain cut. One whose atoms have hopped to other sites could be lower.", "largest_move_as_the_opening_relaxed_A": 0.1}, "free_atom_moment_muB": {"r²SCAN+rVV10": 1.0, "HSE06+D3(BJ)": 1.0, "rev-vdW-DF2": 1.0, "RPBE+D3(0)": 1.0}, "outcome": "In r²SCAN+rVV10 the top lies 1.0 eV over the free atom, so a landed atom leaves the sheet more easily than it passes, unless leaving has as high a barrier, which wasn't calculated.", "energies": {"barrier_from_above_eV": {"r²SCAN+rVV10": 2.68, "HSE06+D3(BJ)": 2.68, "rev-vdW-DF2": 2.51, "RPBE+D3(0)": 2.28}, "binding_energy_eV": {"r²SCAN+rVV10": 1.7, "HSE06+D3(BJ)": 1.55, "rev-vdW-DF2": 1.83, "RPBE+D3(0)": 1.65}, "top_over_the_free_atom_eV": {"r²SCAN+rVV10": 0.98, "HSE06+D3(BJ)": 1.13, "rev-vdW-DF2": 0.68, "RPBE+D3(0)": 0.63}, "deepest_minimum_over_half_a_molecule_of_Cl₂_eV": {"r²SCAN+rVV10": -0.41, "HSE06+D3(BJ)": -0.23, "rev-vdW-DF2": -0.41, "RPBE+D3(0)": -0.35}, "top_over_half_a_molecule_of_Cl₂_eV": {"r²SCAN+rVV10": 2.27, "HSE06+D3(BJ)": 2.45, "rev-vdW-DF2": 2.1, "RPBE+D3(0)": 1.93}, "deepest_minimum_over_an_adatom_on_the_perfect_sheet_eV": {"r²SCAN+rVV10": -0.81, "HSE06+D3(BJ)": -0.87, "rev-vdW-DF2": -0.76, "RPBE+D3(0)": -0.66}, "top_over_an_adatom_on_the_perfect_sheet_eV": {"r²SCAN+rVV10": 1.87, "HSE06+D3(BJ)": 1.81, "rev-vdW-DF2": 1.75, "RPBE+D3(0)": 1.62}}, "agreement": {"barrier_from_above": "The 4 functionals span 0.40 eV (15% of r²SCAN+rVV10's value), and agree on the sign.", "binding_energy": "The 4 functionals span 0.28 eV (16% of r²SCAN+rVV10's value), and agree on the sign.", "top_over_the_free_atom": "The 4 functionals span 0.50 eV (51% of r²SCAN+rVV10's value), and agree on the sign."}, "the_guest's_vibrations_per_cm": {"about": "Harmonic, and negative where imaginary. The sheet is held still, so the top's lowest, which is taken as the one along the path, can be real. Those under about 100, or 200 for H, are within the noise.", "at_the_landing_from_above": [114, 122, 187], "at_the_top": [122, 211, 419]}, "what_zero_point_energy_would_add_to_the_barrier_eV": 0.01, "rates": {"about": "Passages a second of an atom at the upper landing, by harmonic transition-state theory with no tunnelling: the prefactor times exp(−barrier/kT). The prefactor has only the guest's own vibrations and zero-point energy, with the sheet held still and soft or imaginary modes taken as at least 50 cm⁻¹, so it's rough, by a factor of ten or more. It leaves out getting away on the far side, and the atom's leaving, pairing or etching the sheet by easier ways.", "at_25_C": {"log10_of_the_prefactor_per_s": 11.9, "log10_of_the_rate_per_s": {"r²SCAN+rVV10": -33.4, "HSE06+D3(BJ)": -33.4, "rev-vdW-DF2": -30.5, "RPBE+D3(0)": -26.7}, "spread_in_decades": 6.8}, "at_400_C": {"log10_of_the_prefactor_per_s": 11.9, "log10_of_the_rate_per_s": {"r²SCAN+rVV10": -8.1, "HSE06+D3(BJ)": -8.1, "rev-vdW-DF2": -6.9, "RPBE+D3(0)": -5.1}, "spread_in_decades": 3.0}}, "landing_from_above": {"height_A": 2.31, "nearest_neighbours_A": {"C": [2.1]}, "moment_in_the_guest's_paw_sphere_muB": 0.0, "guest_bader_charge_e": -0.43, "largest_move_of_a_sheet_atom_A": 0.3, "cell_moment_muB": 0}, "top_of_the_path": {"height_A": 2.0, "nearest_neighbours_A": {"C": [1.72]}, "moment_in_the_guest's_paw_sphere_muB": 0.0, "guest_bader_charge_e": -0.13, "largest_move_of_a_sheet_atom_A": 2.14, "sheet_bonds_opened": ["C–O from 1.38 to 2.87 Å"], "cell_moment_muB": {"r²SCAN+rVV10": 0.0, "HSE06+D3(BJ)": 1.0, "rev-vdW-DF2": 0.0, "RPBE+D3(0)": 0.0}, "about_the_moments": "On so coarse a k-mesh a hybrid can give a sheet with little or no gap a false moment.", "energy_of_deforming_the_sheet_alone_eV": 4.01}, "path": {"about": "From above to below, in r²SCAN+rVV10 on the quicker settings and the coarser mesh. Energies count from the landing from above, and the images' include the smearing's entropy. Images are only roughly relaxed, on springs, and can lie a few per cent over a saddle. Of two humps in a hop that mirror each other only one was climbed.", "steps": [{"minimum_eV": 0.0, "height_A": 2.31, "nearest_neighbours_A": {"C": [2.1]}}, {"hop": "not climbed, as it looked far lower than the highest"}, {"minimum_eV": 0.42, "height_A": 2.6, "nearest_neighbours_A": {"O": [3.25, 3.26, 3.29, 3.3], "C": [3.59]}}, {"hop": "climbed", "top_eV": 2.71, "images_height_A": [2.6, 2.69, 2.68, 2.65, 2.61, 2.64, 2.65, 2.66, 2.6, 2.16, 2.0, 1.83, 1.52, 1.09, 0.52, 0.03, -0.49, -1.08, -1.6, -2.02, -2.29, -2.25, -2.31], "images_eV": [0.41, 0.41, 0.37, 0.41, 0.41, 0.41, 0.36, 0.28, 0.25, 1.82, 2.71, 2.67, 2.65, 2.58, 2.6, 2.49, 2.14, 1.53, 0.94, 1.14, 0.5, 0.12, 0.0], "images_cell_moment_muB": [0.1, 0.2, 0.0, 0.2, 0.3, 0.2, 0.0, 0.0, 0.0, 0.0, 0.0, 0.0, 0.0, 0.0, 0.0, 0.0, 0.0, 0.0, 0.0, 0.0, 0.0, 0.0, 0.0], "its_dips_relaxed": [{"minimum_eV": 0.23, "height_A": 2.74, "nearest_neighbours_A": {"C": [2.73, 2.95]}}, {"minimum_eV": 0.81, "height_A": -1.9, "nearest_neighbours_A": {"C": [1.72]}}]}, {"minimum_eV": 0.0, "height_A": -2.31, "nearest_neighbours_A": {"C": [2.1]}}], "crosses_this_far_from_the_axis_A": 1.3}, "structures": {"about": "Cartesian positions in Å, from r²SCAN+rVV10, of the guest and then of 24 of the sheet's atoms about its way.", "cell": [[14.737, 0.0, 0.0], [-7.368, 12.762, 0.0], [0.0, 0.0, 14.0]], "empty": ["C -1.78 2.49 0.00", "O -0.58 1.81 0.00", "C -1.82 3.89 0.00", "C 1.82 -3.89 0.00", "O 0.58 -1.81 0.00", "C 1.78 -2.49 0.00", "O 1.86 0.40 0.00", "C 3.05 -0.30 0.00", "C 0.63 2.49 0.00", "C 1.84 1.79 0.00", "C 2.99 -1.72 0.00", "C -4.28 -0.37 0.00", "C -3.07 -3.91 0.00", "C -1.85 -4.62 0.00", "C -4.30 -1.79 0.00", "C -3.07 -2.50 0.00", "C -3.05 0.30 0.00", "O -1.86 -0.40 0.00", "C -4.25 2.45 0.00", "C -2.99 1.72 0.00", "C -0.63 -3.90 0.00", "C 0.60 -4.62 0.00", "C -1.84 -1.79 0.00", "C -0.63 -2.49 0.00"], "landing_from_above": ["Cl -2.80 0.16 2.38", "C -1.79 2.48 0.02", "O -0.58 1.82 0.05", "C -1.82 3.90 -0.01", "C 1.82 -3.89 -0.03", "O 0.58 -1.82 -0.05", "C 1.78 -2.49 -0.04", "O 1.86 0.41 0.01", "C 3.04 -0.30 -0.01", "C 0.62 2.49 0.02", "C 1.84 1.79 0.02", "C 2.98 -1.72 -0.03", "C -4.29 -0.38 0.07", "C -3.07 -3.91 0.01", "C -1.85 -4.61 0.00", "C -4.30 -1.78 0.00", "C -3.06 -2.49 0.01", "C -3.01 0.28 0.30", "O -1.87 -0.41 -0.14", "C -4.24 2.45 0.04", "C -2.98 1.74 0.06", "C -0.63 -3.90 -0.02", "C 0.60 -4.62 -0.02", "C -1.84 -1.78 -0.03", "C -0.63 -2.49 -0.04"], "top_of_the_path": ["Cl -1.31 -1.57 2.63", "C -1.81 2.50 -0.10", "O -0.61 1.81 -0.01", "C -1.82 3.90 -0.25", "C 1.84 -3.92 -0.11", "O 0.63 -1.96 0.49", "C 1.81 -2.55 0.14", "O 1.85 0.38 0.05", "C 3.04 -0.32 0.08", "C 0.60 2.47 -0.07", "C 1.83 1.76 -0.03", "C 3.00 -1.75 0.10", "C -4.30 -0.35 0.45", "C -3.04 -3.91 0.14", "C -1.84 -4.64 -0.08", "C -4.25 -1.77 0.53", "C -3.00 -2.56 0.61", "C -3.17 0.57 0.77", "O -2.54 0.50 1.82", "C -4.26 2.48 -0.19", "C -3.02 1.81 -0.01", "C -0.60 -3.95 -0.09", "C 0.62 -4.65 -0.22", "C -1.69 -2.13 1.04", "C -0.56 -2.64 0.39"]}, "run_times": ["r²SCAN+rVV10 relaxations of the perfect sheet's unit in VASP, at eight lattice constants (2 atoms): 292 s on 8 vCPUs (AMD EPYC).", "r²SCAN+rVV10 relaxation in VASP, with any trials of other spin states, 10 runs (70 to 71 atoms): 1,298 to 23,823 s each on 16 vCPUs (AMD EPYC, Intel Xeon).", "a search for resting places and paths, by the learned potential PET-MAD-S 1.6 (71 atoms): 648 s on 8 vCPUs (AMD EPYC).", "r²SCAN+rVV10 relaxation of one image across its path, in VASP, 21 runs (71 atoms): 863 to 5,741 s each on 16 vCPUs (AMD EPYC, Intel Xeon).", "r²SCAN+rVV10 search for a saddle in VASP, with the guest's vibrations and any trials of other spin states there, 2 runs (71 atoms): 2,697 to 3,333 s each on 16 vCPUs (AMD EPYC).", "single points in VASP, with any trials of other spin states, by r²SCAN+rVV10, rev-vdW-DF2, RPBE+D3(0), 3 runs (70 to 71 atoms): 3,358 to 6,667 s each on 16 vCPUs (AMD EPYC).", "single points in VASP, with any trials of other spin states, by r²SCAN+rVV10, HSE06+D3(BJ), 3 runs (70 to 71 atoms): 3,707 to 10,131 s each on 32 vCPUs (AMD EPYC).", "single points in VASP, with any trials of other spin states, by r²SCAN+rVV10 (70 atoms): 2,442 s on 16 vCPUs (AMD EPYC).", "the guest's vibrations by finite differences, in r²SCAN+rVV10, in VASP (71 atoms): 1,271 s on 16 vCPUs (AMD EPYC).", "single points in VASP, with any trials of other spin states, by r²SCAN+rVV10, rev-vdW-DF2, RPBE+D3(0), 2 runs (1 to 2 atoms): 192 to 544 s each on 8 vCPUs (AMD EPYC).", "single points in VASP, with any trials of other spin states, by r²SCAN+rVV10, HSE06+D3(BJ), 2 runs (1 to 2 atoms): 138 to 360 s each on 8 vCPUs (AMD EPYC, Intel Xeon).", "single points in VASP, with any trials of other spin states, by r²SCAN+rVV10 (1 atoms): 139 s on 8 vCPUs (AMD EPYC).", "r²SCAN+rVV10 relaxation in VASP, with any trials of other spin states (2 atoms): 203 s on 8 vCPUs (Intel Xeon)."]}